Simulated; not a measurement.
{"formula": "Cd2Ge3O8", "space_group": "C2/m", "property": "refractive index and optical absorption", "method": {"name": "r²SCAN by independent particles, moved to HSE06's gap, without excitons, local fields, phonons or spin–orbit coupling", "program": "dft", "known_error": "In our tests on 54 crystals with direct gaps over 1.2 eV, it missed the refractive index measured below the gap by 3% on average, while Abbe numbers were about a quarter too high, and absorption near the edge was often only half the measured."}, "notes": ["The onsets share the error of HSE06's gap. In our tests on 31 oxides and halides of Zn, Cd, Ga, In, Ge, Sn or Sb, HSE06's gap was nearly always narrower than the measured one, by 0.55 eV on average.", "The remaining notes are on the crystal's structure and ground state.", "The gap of an oxide of Zn, Cd, In or tetravalent Sn in r²SCAN is often half the real one."], "structure": {"cell": {"a": 10.869, "b": 5.842, "c": 4.934, "beta": 109.43}, "sites": [["Cd", "4i", 0.2787, 0, 0.8394], ["Ge", "2a", 0, 0, 0], ["Ge", "4h", 0, 0.2628, 0.5], ["O", "4i", 0.0975, 0, 0.4017], ["O", "4i", 0.395, 0, 0.5476], ["O", "8j", 0.1008, 0.2213, 0.8884]], "relaxed_in": "r²SCAN", "starting_structure": "a calculated one from the Alexandria database"}, "values": {"refractive_index_at_long_wavelengths": 1.9, "electronic_permittivity": 3.6, "refractive_index_at_589_nm": 1.93, "refractive_index_at_589_nm_by_polarisation": {"at 8° from a": 1.92, "nearly perpendicular to the ab plane": 1.93, "along b": 1.93}, "birefringence_at_long_wavelengths": 0.014, "birefringence_at_589_nm": 0.014, "abbe_number": 40, "onset_of_direct_absorption_at_1_per_μm_eV": 4.33, "onset_above_band_gap_eV": 0.74, "onset_of_direct_absorption_at_10_per_μm_eV": 5.1, "direct_absorption_at_589_nm_per_μm": 0, "efficiency_of_an_ideal_solar_cell_0.5_μm_thick_by_direct_absorption_percent": 0.0}, "ground_state": {"method": "r²SCAN", "program": "dft", "energy_above_hull_meV_per_atom": 0, "magnetic_order": "none"}, "notes_on_the_results": {"notes": ["Every transition is moved up by 1.15 eV, which makes the least direct gap 3.68 eV, as in HSE06. The band gap in HSE06 is 3.60 eV, and without phonons nothing is absorbed between the two.", "The transition across r²SCAN's least direct gap, at Γ, is forbidden or nearly so: its Kane energy 2|p|²/m is under 0.01 eV. The first transition at that point whose mean Kane energy is 1 eV or more lies 0.64 eV higher.", "Direct absorption that is under 1 per μm, but can still matter in a thick piece, begins at the least direct gap of 3.68 eV.", "Some polarisation reaches 1 per μm at 4.30 eV, and at 4.51 eV all of them do, a spread of 0.21 eV. The first polarisation lies along b and the last at 32° from c, 90° apart."]}, "run_times": {"this_property": ["HSE06 single point with band energies (13 atoms, 64 k-points, bands at 1 k-point): 13 s on 16 vCPUs (AMD EPYC).", "r²SCAN single point with independent-particle optics (13 atoms, 120 k-points, 60-point k-mesh for the optics, 100 bands, k·p interpolation between the k-points): 53 s on 4 vCPUs (Intel Xeon).", "r²SCAN single point with independent-particle optics (13 atoms, 120 k-points, 1 k-point for the optics, 20 empty bands): 20 s on 4 vCPUs (Intel Xeon).", "Together these used 8.3 vCPU-minutes."]}}